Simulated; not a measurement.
{"formula": "Fe2O3", "space_group": "R-3c", "property": "shifts of the vibrations at Γ with pressure", "method": {"name": "harmonic modes at Γ, from force constants by displacements in r²SCAN+U, in cells with 2% less and more volume, with the shape and atoms relaxed, in the same magnetic order", "program": "The DFT code, with our own scripts for the modes and their slopes", "known_error": "We haven't tested a magnet's slopes against measurement, but in 14 insulators without moments, half of 62 measured slopes, all under 10 cm⁻¹ per GPa, were met within 0.4."}, "notes": ["A Grüneisen parameter is −d ln ν/d ln V, and a slope is that times the frequency over the bulk modulus, both at zero pressure and 0 K.", "Polar modes are taken at their transverse frequencies.", "In our tests, two codes' Grüneisen parameters differed by up to 0.15 for lines above 170 cm⁻¹, and mostly by up to 0.4 for those from 90 to 150, and none under 90 was compared.", "The remaining notes are on the crystal's structure and ground state.", "In our tests on oxides, the gap in r²SCAN with a U missed measured ones by 0.5 eV on average, and was about as often too wide as too narrow.", "r²SCAN+U can choose the wrong magnetic order, or give one to a crystal that really has none."], "values": {"highest_mode_slope_cm-1_per_GPa": 4.3, "highest_mode_gruneisen_parameter": 1.39, "least_gruneisen_parameter_of_modes_from_50_cm-1": 0.88, "modes": [{"frequency_cm-1": 174, "symmetry": "A2g", "allowed_in": "neither Raman nor infrared", "gruneisen_parameter": 2.27, "slope_cm-1_per_GPa": 1.8, "kinetic_energy_and_motion": "Fe 99%"}, {"frequency_cm-1": 227, "symmetry": "A1g", "allowed_in": "Raman", "gruneisen_parameter": 1.24, "slope_cm-1_per_GPa": 1.3, "kinetic_energy_and_motion": "Fe 98%"}, {"frequency_cm-1": 234, "symmetry": "Eu", "allowed_in": "infrared", "gruneisen_parameter": 1.69, "slope_cm-1_per_GPa": 1.8, "kinetic_energy_and_motion": "Fe 91%"}, {"frequency_cm-1": 246, "symmetry": "Eg", "allowed_in": "Raman", "gruneisen_parameter": 1.34, "slope_cm-1_per_GPa": 1.5, "kinetic_energy_and_motion": "Fe 92%"}, {"frequency_cm-1": 292, "symmetry": "Eg", "allowed_in": "Raman", "gruneisen_parameter": 0.92, "slope_cm-1_per_GPa": 1.3, "kinetic_energy_and_motion": "O 93%"}, {"frequency_cm-1": 294, "symmetry": "Eu", "allowed_in": "infrared", "gruneisen_parameter": 1.96, "slope_cm-1_per_GPa": 2.7, "kinetic_energy_and_motion": "O 74%, Fe 26%"}, {"frequency_cm-1": 300, "symmetry": "Eg", "allowed_in": "Raman", "gruneisen_parameter": 1.28, "slope_cm-1_per_GPa": 1.8, "kinetic_energy_and_motion": "Fe 68%, O 32%"}, {"frequency_cm-1": 300, "symmetry": "A2u", "allowed_in": "infrared", "gruneisen_parameter": 1.43, "slope_cm-1_per_GPa": 2.0, "kinetic_energy_and_motion": "O 75%, Fe 25%"}, {"frequency_cm-1": 351, "symmetry": "A1u", "allowed_in": "neither Raman nor infrared", "gruneisen_parameter": 1.03, "slope_cm-1_per_GPa": 1.7, "kinetic_energy_and_motion": "Fe 100%"}, {"frequency_cm-1": 410, "symmetry": "A2g", "allowed_in": "neither Raman nor infrared", "gruneisen_parameter": 0.88, "slope_cm-1_per_GPa": 1.7, "kinetic_energy_and_motion": "O 100%"}, {"frequency_cm-1": 411, "symmetry": "Eg", "allowed_in": "Raman", "gruneisen_parameter": 1.8, "slope_cm-1_per_GPa": 3.5, "kinetic_energy_and_motion": "O 69%, Fe 31%"}, {"frequency_cm-1": 431, "symmetry": "Eu", "allowed_in": "infrared", "gruneisen_parameter": 1.81, "slope_cm-1_per_GPa": 3.6, "kinetic_energy_and_motion": "O 94%; stretches Fe–O"}, {"frequency_cm-1": 492, "symmetry": "A1g", "allowed_in": "Raman", "gruneisen_parameter": 1.69, "slope_cm-1_per_GPa": 3.9, "kinetic_energy_and_motion": "O 98%; stretches Fe–O"}, {"frequency_cm-1": 515, "symmetry": "Eu", "allowed_in": "infrared", "gruneisen_parameter": 1.89, "slope_cm-1_per_GPa": 4.5, "kinetic_energy_and_motion": "O 94%; stretches Fe–O"}, {"frequency_cm-1": 523, "symmetry": "A2u", "allowed_in": "infrared", "gruneisen_parameter": 1.94, "slope_cm-1_per_GPa": 4.7, "kinetic_energy_and_motion": "O 95%; stretches Fe–O"}, {"frequency_cm-1": 578, "symmetry": "A1u", "allowed_in": "neither Raman nor infrared", "gruneisen_parameter": 1.28, "slope_cm-1_per_GPa": 3.5, "kinetic_energy_and_motion": "O 100%; stretches Fe–O"}, {"frequency_cm-1": 603, "symmetry": "Eg", "allowed_in": "Raman", "gruneisen_parameter": 1.83, "slope_cm-1_per_GPa": 5.1, "kinetic_energy_and_motion": "O 97%; stretches Fe–O"}, {"frequency_cm-1": 661, "symmetry": "A2g", "allowed_in": "neither Raman nor infrared", "gruneisen_parameter": 1.39, "slope_cm-1_per_GPa": 4.3, "kinetic_energy_and_motion": "O 99%; stretches Fe–O"}], "bulk_modulus_GPa": 215, "percent_change_of_axes_for_1_percent_of_volume": {"a": 0.3, "c": 0.41}}, "measured": ["The measured highest Raman-active phonon that isn't an LO mode is 614 cm⁻¹, by Raman spectroscopy, on a powder (Kirik et al., Materials, 2023).", "A measured frequency includes anharmonicity, which a harmonic one leaves out, and a mode that the measurement doesn't see can lie higher.", "Measured: bulk modulus 202.7 GPa (hematite, polycrystal, 298 K, isothermal, ultrasonic interferometry).", "Measured: bulk modulus 231 GPa (powder, X-ray diffraction under hydrostatic compression below 30 kbar)."], "structure": {"cell": {"a": 5.048, "c": 13.785}, "sites": [["Fe", "12c", 0, 0, 0.145], ["O", "18e", 0.3055, 0, 0.25]], "relaxed_in": "r²SCAN+U (U = 2.5 eV on Fe)", "starting_structure": "a measured one from the Crystallography Open Database"}, "ground_state": {"method": "r²SCAN+U", "program": "dft", "energy_above_hull_meV_per_atom": 0, "magnetic_order": "antiferromagnetic"}, "notes_on_the_results": {"notes": ["A separate calculation of its harmonic spectrum, by frozen waves, found no imaginary mode at its own wavevectors."]}, "run_times": {"this_property": ["r²SCAN+U relaxation in a fixed cell, 5 runs (10 atoms, 432 k-points, spin-polarised): from 7 s (1 step) to 15 s (4 steps) on 16 vCPUs (AMD EPYC), summing to 54 s.", "r²SCAN+U finite-difference Γ-point phonons with their ground state, 3 runs (10 atoms, 162 k-points, spin-polarised): 2.1 to 2.2 min each on 16 vCPUs (AMD EPYC), summing to 6.5 min.", "Together these used 2.0 vCPU-hours."]}}